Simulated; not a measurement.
{"formula": "RuPt2Sn4", "space_group": "R-3m", "property": "Bader charges", "method": {"name": "r²SCAN, with Bader's analysis of the density", "program": "our DFT code", "known_error": "In our tests on over 100 crystals, our DFT code's and VASP's mean charges of an element differed by 0.01 e in the median, and by about 0.3 e at most, in perchlorates, where our DFT code's match a calculation with all the electrons."}, "notes": ["Sites are numbered by element in the order of the structure's list, and are given only where an element's atoms differ by 0.05 e or more.", "A Bader charge is not an oxidation state: in a salt it's usually smaller, and in an alloy it also counts how the atoms share the space.", "Our own script averages the atoms' charges, and gives any maximum of the density on a bond between two like atoms of a non-metal or metalloid to those atoms.", "Electrons between the atoms, as in an electride, count as an atom's unless the density has a maximum there.", "The values leave out spin–orbit coupling."], "structure": {"cell": {"a": 4.217, "c": 28.521}, "sites": [["Ru", "3a", 0, 0, 0], ["Pt", "6c", 0, 0, 0.0965], ["Sn", "6c", 0, 0, 0.1996], ["Sn", "6c", 0, 0, 0.3763]], "relaxed_in": "r²SCAN", "starting_structure": "a calculated one from the Alexandria database"}, "values": {"mean_charges_e": {"Ru": -0.5, "Pt": -1.15, "Sn": 0.7}, "charges_of_unlike_sites_e": {"Sn1": 0.74, "Sn2": 0.67}, "mean_basin_volumes_Å3": {"Ru": 19.3, "Pt": 23.7, "Sn": 19.9}}, "ground_state": {"method": "r²SCAN", "program": "our DFT code", "energy_above_hull_meV_per_atom": 86, "magnetic_order": "none"}, "run_times": {"this_property": ["Our DFT code, r²SCAN single point with Bader charges (7 atoms, 722 k-points): 18 s on 4 vCPUs (AMD EPYC)."]}}